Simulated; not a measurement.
{"formula": "Ag3PO4", "space_group": "Pmn2_1", "property": "spontaneous polarisation and its reversal", "method": {"name": "r²SCAN, by the Berry phase along a path from a relaxed non-polar structure, at 0 K", "program": "The DFT code, with our own scripts for that structure, the path, the branch and the barrier", "known_error": "In our tests on 22 ferroelectric phases, the polarisation at 0 K was typically 28% from the one measured at finite temperature and usually too high, by half or more in all five with barriers under 5 meV per atom. At worst it was 6.6 times the measured one in SrBi₂Ta₂O₉ and 3.5 times in Sn₂P₂S₆, or 1.9 and 2.3 times other published values, which we took up only after seeing those misses. No measurement tests the barrier or the field."}, "notes": ["The polarisation is the change from the reference, a non-polar structure halfway to the reversed crystal, on the one branch that the Berry phase follows over 7 points of a path from there to the crystal, which are interpolated and not relaxed. It is the charge that this route carries, and one that moves other atoms, or turns whole molecules, can give another size or the opposite sign.", "The reference was relaxed with its symmetry held, and is given with its own axes, origin and order of sites.", "The reference is the top of the path. Another route could be easier.", "Of three far references that were found, DFT was given only the one that a learned potential, PET-OMat, chose after relaxing each itself. No value here is the potential's.", "References were sought only in the crystal's primitive cell. An antipolar order that needs a larger cell wasn't tried, and could lie far lower, even below the crystal.", "The remaining notes are on the crystal's structure and ground state.", "r²SCAN puts Cu's and Ag's filled d levels too high, so such a compound's gap is typically 0.8 to 1.5 eV too narrow, and can close."], "caution": "Some of these results are doubtful; see the notes after them.", "values": {"spontaneous_polarisation_μC_per_cm2": 3.6, "switching_barrier_upper_bound_meV_per_atom": 17.1, "polar_well_depth_upper_bound_meV_per_atom": 17.1, "ideal_switching_field_upper_bound_MV_per_cm": null, "its_components_along_the_axes_μC_per_cm2": {"c": 3.6}, "quanta_between_branches_μC_per_cm2": {"c": 38.5}, "shifts_along_the_polarisation_Å": {"Ag1": 0.2, "Ag2": 0.02, "P": -0.01, "O1": -0.51, "O2": -0.3, "O3": 0.41}, "reference_band_gap_eV": 0.98, "reference_energy_above_the_crystal_meV_per_atom": 17.1, "reference_structure": {"space_group": "Pmmn", "origin_choice": 2, "cell": {"a": 5.505, "b": 6.632, "c": 5.909}, "sites": [["Ag", "2a", 0.25, 0.25, 0.1837], ["Ag", "4e", 0.25, 0.5273, 0.7162], ["P", "2b", 0.25, 0.75, 0.2613], ["O", "4e", 0.25, 0.5632, 0.1052], ["O", "4f", 0.5212, 0.25, 0.5859]]}}, "structure": {"cell": {"a": 6.737, "b": 6.17, "c": 5.415}, "sites": [["Ag", "2a", 0, 0.1896, 0], ["Ag", "4b", 0.2128, 0.2924, 0.4663], ["P", "2a", 0, 0.7933, 0.4612], ["O", "2a", 0, 0.0129, 0.5976], ["O", "2a", 0, 0.8275, 0.179], ["O", "4b", 0.1872, 0.6629, 0.5385]], "relaxed_in": "r²SCAN", "starting_structure": "a calculated one from the Open Quantum Materials Database"}, "ground_state": {"method": "r²SCAN", "program": "dft", "energy_above_hull_meV_per_atom": 24, "magnetic_order": "none"}, "notes_on_the_results": {"notes": ["The shifts of the crystal's sites run from the reference to the crystal, and are measured from the mean of the O atoms. The largest shift in any direction is 0.81 Å, of Ag.", "No switching field is given, since the polarisation, as interpolated over 4 even steps, grows only slowly along part of the path, or falls there.", "The path has a gap at every point that was calculated.", "The search went on to far references, which take a large shear, or a shift of over 1.2 Å for some atom or 0.56 Å as a root mean square, but any that DFT was given couldn't be relaxed, or changed too far as it relaxed.", "The remaining notes are on the crystal's structure and ground state.", "The crystal lies 24 meV per atom above another structure of this formula, one built by analogy with a form of Ag₃VO₄, in space group C2/c.", "Another structure of this formula, a measured one (COD 1007043) in space group P-43n, lies 12 meV per atom below the crystal."]}, "run_times": {"this_property": ["r²SCAN relaxation, 7 runs (16 atoms): from 10 s (96 k-points, 3 steps) to 28 s (90 k-points, 24 steps) on 16 vCPUs (AMD EPYC), summing to 2.0 min.", "r²SCAN single point, 2 runs (16 atoms): 15 s (384 k-points) and 20 s (216 k-points) on 16 vCPUs.", "r²SCAN single point with band energies (16 atoms, 120 k-points, bands at 121 k-points): 11 s on 16 vCPUs (AMD EPYC).", "r²SCAN single point with band energies (16 atoms, 120 k-points, bands at 15 k-points): 20 s on 4 vCPUs (AMD EPYC).", "r²SCAN single point with Berry-phase polarisation, 7 runs (16 atoms, 180 k-points): 27 to 35 s each on 4 vCPUs (AMD EPYC), summing to 3.6 min.", "The learned potential PET-OMat, screening of polarisation-switching paths (16 atoms, 3 paths): 38 s on 4 vCPUs (AMD EPYC).", "Together these used 63 vCPU-minutes."]}}